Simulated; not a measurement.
{"formula": "CuNiAlF6", "space_group": "P-31c", "property": "orbital make-up of the electronic states", "method": {"name": "r²SCAN+U (U = 2.4 eV on Ni), with Löwdin's projections of the states", "program": "our DFT code", "known_error": "In our tests on eleven compounds of Cr to Ni, VASP's U, which acts on other orbitals than our DFT code's, gave the d states 1 to 9 points more of the valence edge, in one made the lowest empty state another band's, and moved the d states' centre up by up to 0.4 eV and the anion's p down by up to 0.6 in the five where those were compared, while another choice of orbitals often changes a share by 10 to 60% of itself."}, "notes": ["Our DFT code projects the states on free atoms' orbitals, made orthogonal by Löwdin's method, and our own script averages over energy, so counts and shares are approximate.", "A shell's centre is the mean energy of the middle 80% of its filled states, over all its element's atoms, and its marks are the means around their 10% and 90% points. Its count includes its share of the bonds, so a formally empty shell has one too.", "What a shell has below the lowest energy that is counted, as in the 2s bands of N, O and F, is left out, so its count can be short.", "Energies are from the valence-band top, and states are counted down to −12 eV. A shell may have gaps between its marks, so its centre is a mean and needn't be a level. Weight in a distant band can pull a mark far out, and the centre too.", "The U lowers the filled states of the shell that it acts on and raises the empty ones, so these figures depend on its size.", "The shares of the highest filled and the lowest empty state are means over any states that are degenerate with them. Those within 0.3 eV can differ, since a flatter band nearby can outweigh that state.", "The rest of the states lies in shells that aren't named, such as most elements' outer s, or in no orbital, as between the atoms. Most metals' empty p shells aren't projected on, so their neighbours' counts and shares take in part of that weight.", "The remaining notes are on the crystal's structure and ground state.", "In our tests on five chlorides and bromides, the gap in r²SCAN with a U was up to 1.5 eV too narrow. We have tested no fluoride, whose gap may be several eV too narrow.", "r²SCAN+U can choose the wrong magnetic order, or give one to a crystal that really has none."], "caution": "The crystal's structure or ground state is in some doubt; see the notes after the results.", "structure": {"cell": {"a": 5.07, "c": 9.211}, "sites": [["Cu", "2b", 0, 0, 0], ["Ni", "2c", "1/3", "2/3", 0.25], ["Al", "2d", "2/3", "1/3", 0.25], ["F", "12i", 0.0292, 0.3767, 0.6402]], "relaxed_in": "r²SCAN+U (U = 2.4 eV on Ni)", "starting_structure": "a calculated one from the Alexandria database"}, "values": {"filled_shells": {"Cu 3d": {"electrons_per_atom": 9.9, "centre_eV": -0.34, "lower_mark_eV": -0.5, "upper_mark_eV": 0.0}, "Ni 3d": {"electrons_per_atom": 8.2, "centre_eV": -5.68, "lower_mark_eV": -8.9, "upper_mark_eV": -4.5}, "Al 3p": {"electrons_per_atom": 0.5, "centre_eV": -8.68, "lower_mark_eV": -9.4, "upper_mark_eV": -6.8}, "F 2p": {"electrons_per_atom": 5.7, "centre_eV": -7.44, "lower_mark_eV": -9.3, "upper_mark_eV": -5.7}}, "shares_within_0.3_eV_of_the_valence_band_top_percent": {"Cu 3d": 94, "F 2p": 4, "Ni 3d": 1, "the rest": 1}, "shares_within_0.3_eV_of_the_conduction_band_bottom_percent": {"Ni 3d": 87, "F 2p": 9, "Cu 3d": 1, "Al 3p": 1, "the rest": 3}, "shares_of_the_highest_filled_state_percent": {"Cu 3d": 94, "F 2p": 5, "the rest": 1}, "shares_of_the_lowest_empty_state_percent": {"Ni 3d": 88, "F 2p": 8, "Cu 3d": 1, "Al 3p": 1, "the rest": 3}}, "ground_state": {"method": "r²SCAN+U", "program": "our DFT code", "energy_above_hull_meV_per_atom": 138, "magnetic_order": "antiferromagnetic", "kind_of_order_is_decided_in_this_method": false}, "notes_on_the_results": {"notes": ["The remaining notes are on the crystal's structure and ground state.", "The magnetic order is undecided, since the lowest states are too close to rank with confidence."]}, "run_times": {"this_property": ["Our DFT code, r²SCAN+U single point with density of states (18 atoms, 108 k-points, 1,014-point k-mesh for the density of states, spin-polarised): 80 s on 16 vCPUs (AMD EPYC)."]}}